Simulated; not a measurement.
{"formula": "AlPSe3S", "space_group": "P1", "property": "spin–orbit splittings at the band edges", "method": {"name": "r²SCAN with spin–orbit coupling", "program": "dft", "known_error": "In our tests on 11 semiconductors with no atom heavier than tellurium, r²SCAN's split-off energies were typically 5% under the measured ones (in Carrier and Wei, arXiv:cond-mat/0403409), while its gaps are usually too narrow, and its spin splittings have had only one test against measurement (Sakano et al., arXiv:1205.3005)."}, "notes": ["The bands, and so the gap, were made self-consistent with spin–orbit coupling, with no atom moved.", "Coordinates of k are in the reciprocal axes of the conventional cell.", "The remaining notes are on the crystal's structure and ground state.", "The gap in r²SCAN+rVV10 is typically 20 to 30% too narrow, by our tests."], "structure": {"cell": {"a": 5.702, "b": 5.777, "c": 6.046, "alpha": 61.62, "beta": 62.71, "gamma": 89.98}, "sites": [["Al", "1a", 0, 0, 0], ["P", "1a", 0.7586, 0.2483, 0.5092], ["Se", "1a", 0.1214, 0.15, 0.2512], ["Se", "1a", 0.4078, 0.8831, 0.7613], ["Se", "1a", 0.6384, 0.5947, 0.2528], ["S", "1a", 0.8548, 0.3444, 0.7506]], "relaxed_in": "r²SCAN+rVV10", "starting_structure": "a calculated one from the Open Quantum Materials Database"}, "values": {"r²SCAN_gap_without_the_coupling_eV": 1.73, "r²SCAN_gap_with_the_coupling_eV": 1.73, "valence_top_at": "near k = (0.51, 0.48, 0.49)", "conduction_bottom_at": "near k = (0, 0.01, 0.5)", "valence_spin_splitting_meV": 6, "valence_spin_splitting_coefficient_α_eV_Å": 0.14, "conduction_spin_splitting_meV": 1, "conduction_spin_splitting_coefficient_α_eV_Å": 0.05}, "ground_state": {"method": "r²SCAN+rVV10", "program": "dft", "energy_above_hull_meV_per_atom": 10, "magnetic_order": "none"}, "notes_on_the_results": {"notes": ["Without the coupling, neither edge is a threefold level that lies clear of the other bands, so no split-off energy is given.", "Spins at the valence edge: the band's two branches lie 6.3 meV apart. The edge lies 0.024 Å⁻¹ from the zone-boundary point k = (0.5, 0.5, 0.5), where time reversal makes them meet, and 1.5 meV higher than the band there. Near that point they part by 2αk, with a linear coefficient α of 0.14 eV Å roughly along [0 1 0], 0.09 roughly along [1 −2 3], and next to nothing at right angles to both. The spins point towards the point or away from it, in a radial pattern, one way where k lies roughly along [2 0 1] and the other way where it lies across that. Their component along any one axis makes up at most 70% of their squared length, with each direction of k weighted by its splitting squared.", "Spins at the conduction edge: the band's two branches lie within 1 meV of each other. Near the zone-boundary point k = (0, 0, 0.5) they part by 2αk, with a linear coefficient α of 0.05 eV Å roughly along [1 3 −2] and next to nothing across it. The spins mix Rashba's pattern with Dresselhaus's. Their component along any one axis makes up at most 85% of their squared length, with each direction of k weighted by its splitting squared."]}, "run_times": {"this_property": ["r²SCAN single point, 2 runs (6 atoms): 9 s (4×4×4 k-mesh) and 36 s (294 k-points) on 4 vCPUs.", "r²SCAN single point with band energies (6 atoms, 4×4×4 k-mesh, bands at 246 k-points): 14 s on 16 vCPUs (Intel Xeon).", "r²SCAN single point with band energies, 2 runs (6 atoms, 4×4×4 k-mesh): 10 s (bands at 15 k-points) and 14 s (bands at 59 k-points) on 4 vCPUs (Intel Xeon).", "r²SCAN+SOC single point with band energies (6 atoms, 4×4×4 k-mesh, with a search for the band edges): 1.8 min on 16 vCPUs (Intel Xeon).", "Together these used 38 vCPU-minutes."]}}